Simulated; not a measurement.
{"formula": "LiInNb3Cl9", "space_group": "P-1", "property": "spin–orbit splittings at the band edges", "method": {"name": "r²SCAN with spin–orbit coupling", "program": "dft", "known_error": "In our tests on 11 semiconductors with no atom heavier than tellurium, r²SCAN's split-off energies were typically 5% under the measured ones (in Carrier and Wei, arXiv:cond-mat/0403409), while its gaps are usually too narrow, and its spin splittings have had only one test against measurement (Sakano et al., arXiv:1205.3005)."}, "notes": ["The bands, and so the gap, were made self-consistent with spin–orbit coupling, with no atom moved.", "The crystal has an inversion, which with time reversal keeps every level twofold, so no band's spins are split.", "Coordinates of k are in the reciprocal axes of the conventional cell."], "values": {"r²SCAN_gap_without_the_coupling_eV": 1.02, "r²SCAN_gap_with_the_coupling_eV": 1.01, "valence_top_at": "Γ", "conduction_bottom_at": "near k = (−0.21, 0.33, 0.33)", "valence_spin_splitting_meV": 0, "valence_spin_splitting_coefficient_α_eV_Å": 0, "conduction_spin_splitting_meV": 0, "conduction_spin_splitting_coefficient_α_eV_Å": 0}, "structure": {"cell": {"a": 9.288, "b": 9.338, "c": 9.357, "alpha": 119.19, "beta": 104.94, "gamma": 96.86}, "sites": [["Li", "2i", 0.1154, 0.0471, 0.1886], ["In", "2i", 0.1518, 0.7305, 0.5069], ["Nb", "2i", 0.3577, 0.2986, 0.9801], ["Nb", "2i", 0.3592, 0.4273, 0.752], ["Nb", "2i", 0.3673, 0.6554, 0.1079], ["Cl", "2i", 0.1688, 0.0363, 0.9458], ["Cl", "2i", 0.1662, 0.1733, 0.6809], ["Cl", "2i", 0.1679, 0.3343, 0.4369], ["Cl", "2i", 0.1763, 0.4443, 0.1016], ["Cl", "2i", 0.177, 0.5977, 0.8326], ["Cl", "2i", 0.1982, 0.8463, 0.2484], ["Cl", "2i", 0.488, 0.0792, 0.8495], ["Cl", "2i", 0.4908, 0.2341, 0.5814], ["Cl", "2i", 0.4987, 0.3484, 0.2692]], "relaxed_in": "r²SCAN", "starting_structure": "a calculated one from the Materials Project"}, "ground_state": {"method": "r²SCAN", "program": "dft", "energy_above_hull_meV_per_atom": 0, "magnetic_order": "none"}, "notes_on_the_results": {"notes": ["Without the coupling, neither edge is a threefold level that lies clear of the other bands, so no split-off energy is given.", "The remaining notes are on the crystal's structure and ground state.", "At its size, the gap in r²SCAN is typically 20 to 40% too narrow, by our tests, and can be under half the real one."]}, "run_times": {"this_property": ["r²SCAN+SOC single point with band energies (28 atoms, 3×3×3 k-mesh, with a search for the band edges over many further k-points): 41 s on 16 vCPUs (AMD EPYC)."]}}